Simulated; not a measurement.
{"formula": "Hf2N2S", "space_group": "Immm", "property": "point defect", "of": {"defect": "interstitial H"}, "method": {"name": "DD-RSH-CAM supercell at one k-point, with the atoms held where r²SCAN left them after a search in PBEsol, and corrected for its size", "program": "VASP 6.6.1, with our DFT code for the band gap and the permittivities, and pydefect 0.10.1 for the correction", "known_error": "Hydrogen's levels were 0.13 eV from measured ones on average in eight semiconductors, though in wide gaps it came out deep where a shallow state is also seen."}, "notes": ["Charges from +1 to −1 were calculated, in a supercell of 60 atoms whose images lie 10.7 Å apart. There, at one mean-value k-point, away from Γ, VASP relaxed eleven defect structures with PBEsol, and then, with r²SCAN, the best at each charge that the defect held. A relaxation stops, often at its first step in the second functional, once it is predicted to gain under 4 meV more in the first or 8 meV in the second, and that gain is counted. One that runs out of steps may have up to 50 meV left. The size correction (after Kumagai and Oba) uses a static permittivity of 11 to 45 by axis.", "VASP then ran DD-RSH-CAM on four of the defect's structures and on the perfect cell, with the atoms held. Those are the states that were stable in r²SCAN or might become so, and the hybrid hasn't tested any other charge. The valence-band top is the perfect cell's highest level, moved by r²SCAN's step from its k-point to the true top, and the gap of 3.5 eV is DD-RSH-CAM's by our DFT code. These values leave out spin–orbit coupling, which hardly changes the ground state's gap. DD-RSH-CAM's share of exact exchange falls from 100% at short range to 14% at long range, which is the inverse of the crystal's electronic permittivity, and is half way between at 0.4 Å. Where a band edge is made of d levels whose shell isn't full, DD-RSH-CAM's gap can be far too wide: by 1 to 3 eV in the monoxides from MnO to NiO (Liu et al., 2020, J. Phys.: Condens. Matter 32, 015502). In our tests it is 0.7 eV too wide in TiO₂, whose shell is empty, and in LiCoO₂, whose cobalt has no moment, it is 6.5 eV where HSE06 gives 4.2.", "Only its likeliest places were calculated, so a lower one may have been missed. Only the nearest neighbours are listed, so longer bonds may be left out.", "The remaining notes are on the crystal's structure and ground state.", "A real form can lie above another if it is made at high pressure or temperature. DFT can also misrank two forms, as r²SCAN puts rutile above anatase, and hcp Co above bcc.", "The gap in r²SCAN is typically 20 to 30% too narrow, by our tests."], "caution": "The crystal's structure or ground state is in some doubt; see the notes after the results.", "structure": {"cell": {"a": 3.504, "b": 4.13, "c": 11.454}, "sites": [["Hf", "4i", 0, 0, 0.174], ["N", "4j", 0.5, 0, 0.2786], ["S", "2b", 0, 0.5, 0.5]], "relaxed_in": "r²SCAN", "starting_structure": "a calculated one from the Materials Project"}, "values": {"host_band_gap_eV": 3.52, "stable_charges": [1, -1], "transition_levels": [{"charges": "+1/-1", "above_valence_band_eV": 2.39, "below_conduction_band_eV": 1.13}]}, "ground_state": {"method": "r²SCAN", "program": "our DFT code", "energy_above_hull_meV_per_atom": 44, "magnetic_order": "none"}, "notes_on_the_results": {"notes": ["As the Fermi level rises through the gap, the defect's charge goes from +1 to −1. (+1/−1) lies 2.39 eV above the valence-band top and 1.13 eV below the conduction-band bottom. It takes more than one electron at once (negative U), and there the charge 0 lies 0.80 eV higher.", "Counting from the valence-band top, the study from r²SCAN's energies, in HSE06's gap of 3.2 eV, has (+1/−1) at 2.02 eV. That puts (+1/−1) 1.18 eV below HSE06's conduction-band bottom.", "At a charge of +1, it has 1 N at 1.05 Å. At a charge of −1, it has 2 Hf at 2.05 Å.", "The remaining notes are on the crystal's structure and ground state.", "The crystal lies 44 meV per atom above another structure of this formula, one built by analogy with a form of Zr₂N₂S, in space group P6_3/mmc."]}, "run_times": {"this_property": ["Our DFT code, r²SCAN DFPT permittivity and Born charges with their ground state (5 atoms, 200 k-points, further k-points of its own for the field's response): 62 s on 4 vCPUs (AMD EPYC).", "Our DFT code, RPA@r²SCAN dielectric matrix at one q-point with its ground state (5 atoms, 9 k-points, 744 empty bands, 150 eV screening cutoff): 10 s on 4 vCPUs (AMD EPYC).", "Our DFT code, DD-RSH-CAM single point (5 atoms, 144 k-points): 21 s on 16 vCPUs (AMD EPYC).", "Our DFT code, DD-RSH-CAM's screened stand-in single point with band energies (5 atoms, 144 k-points, bands at 3 k-points): 43 s on 16 vCPUs (AMD EPYC).", "Our DFT code, r²SCAN single point (5 atoms, 144 k-points): 6 s on 4 vCPUs (AMD EPYC).", "Our DFT code, HSE06 single point with band energies (5 atoms, 144 k-points, bands at 3 k-points): 44 s on 16 vCPUs (AMD EPYC).", "Our DFT code, r²SCAN single point with band energies (5 atoms, 243 k-points, bands at 4 k-points): 6 s on 4 vCPUs (AMD EPYC).", "Our DFT code, r²SCAN DFPT Γ-point phonons, permittivity and Born charges with their ground state (5 atoms, 200 k-points, further k-points of its own for the field's response): 25 s on 16 vCPUs (AMD EPYC).", "pydefect, finite-size charge corrections, 16 runs: 2 to 6 s each on 4 vCPUs (AMD EPYC), summing to 39 s.", "Its runs, timed or not, include those on the perfect crystal, and the semilocal search for the defect's structures."]}}